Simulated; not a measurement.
{"formula": "Ta3PtN", "space_group": "Cmcm", "property": "relaxed structure and formation energy", "method": {"name": "r²SCAN", "program": "dft", "known_error": "On compounds other than oxides and halides in our tests, it missed measured formation enthalpies by 0.06 eV per atom and volumes by 1.6% on average. Its competing phases and elements may have used any of our builds. Put on one zero, their energies agreed within 0.13 meV per atom in nine of ten, but about one magnetic run in fifty ended in another state."}, "notes": ["A learned potential took the relaxation's first steps, and DFT finished it. No distortion of lower symmetry was looked for, except any that an order of spins or orbitals brings, so the crystal may be unstable against one.", "The values with spin–orbit coupling rest on a further run, with no atom moved. All the others leave it out.", "The hull is built from a list of measured and predicted phases of these elements, in the same method. Most of those were relaxed by a learned potential and then loosely by DFT, which in a few left the potential's cell as it was.", "In our tests the cohesive energies of 22 transition metals missed by 0.4 eV per atom on average, and a compound carries its elements' errors in proportion.", "The states at the Fermi level are averaged over about 0.1 eV.", "A label such as Ta1 counts that element's sites, in the structure's order.", "The formation energy is relative to bcc Ta, fcc Pt and N₂ molecules.", "Our list of phases has no other structure of this formula, so none was compared."], "values": {"formation_energy_eV_per_atom": -0.84, "energy_above_hull_meV_per_atom": 57, "cohesive_energy_eV_per_atom": 7.71, "band_gap_eV": 0.0, "states_at_fermi_level_per_eV_per_atom": 0.55, "unenhanced_sommerfeld_coefficient_mJ_per_K2_per_mol_of_atoms": 1.29, "density_g_per_cm3": 16.98, "volume_Å3_per_atom": 14.7, "magnetic_order": "none", "formation_energy_with_spin_orbit_eV_per_atom": -0.848, "band_gap_with_spin_orbit_eV": 0.0, "states_at_fermi_level_with_spin_orbit_per_eV_per_atom": 0.54, "dimensions_of_bonding": 3, "is_polar": false, "nearest_neighbours_Å": {"Ta–N": 2.15, "Ta–Pt": 2.73}, "neighbours": {"Ta1": "2 N at 2.19 Å (160° apart), 3 Pt (2 at 2.80 and 1 at 3.09 Å) and 10 Ta (4 at 2.99, 4 at 3.14 and 2 at 3.15 Å)", "Ta2": "2 N at 2.15 Å (94° apart), 3 Pt (2 at 2.73 and 1 at 2.82 Å) and 9 Ta at 2.92 to 3.15 Å", "Pt": "9 Ta at 2.73 to 3.09 Å and 2 Pt at 3.15 Å", "N": "6 Ta (4 at 2.15 and 2 at 2.19 Å) [NTa₆ octahedron, angles 86 to 94°]"}, "lowest_mixture_of_other_formulas": [{"formula": "Ta2N", "space_group": "P-31m", "share_of_atoms": 0.6, "formation_energy_eV_per_atom": -1.035, "structure_is_from": "the Materials Project"}, {"formula": "TaPt", "space_group": "P4/mmm", "share_of_atoms": 0.4, "formation_energy_eV_per_atom": -0.69, "structure_is_by_analogy": true}], "energy_above_that_mixture_meV_per_atom": 57}, "structure": {"cell": {"a": 3.148, "b": 10.832, "c": 8.624}, "sites": [["Ta", "4c", 0, 0.0349, 0.25], ["Ta", "8f", 0, 0.3693, 0.0407], ["Pt", "4c", 0, 0.7492, 0.25], ["N", "4a", 0, 0, 0]], "relaxed_in": "r²SCAN", "before_relaxation": {"source": "a calculated one from the Alexandria database", "space_group": "Cmcm", "cell": {"a": 3.156, "b": 10.921, "c": 8.687}, "sites": [["Ta", "4c", 0, 0.0338, 0.25], ["Ta", "8f", 0, 0.3696, 0.0402], ["Pt", "4c", 0, 0.7484, 0.25], ["N", "4a", 0, 0, 0]]}}, "notes_on_the_results": {"notes": ["No lower state came from starting with parallel or opposed spins."]}, "run_times": {"relaxation_and_ground_state": ["The learned potential PET-MAD, first guess at the structure, which DFT may not use (10 atoms): 19 s on 4 vCPUs (AMD EPYC).", "r²SCAN single point, 7 runs (10 atoms): from 10 s (288 k-points, light settings) to 24 s (288 k-points, spin-polarised, light settings) on 4 vCPUs (AMD EPYC), summing to 2.1 min.", "r²SCAN single point, 4 runs (20 atoms, 144 k-points, spin-polarised, light settings): 14 to 20 s each on 16 vCPUs (AMD EPYC), summing to 68 s.", "r²SCAN relaxation, 2 runs (10 atoms): 11 s (288 k-points, 7 steps) and 14 s (648 k-points, 4 steps) on 16 vCPUs (AMD EPYC).", "r²SCAN single point with band energies (10 atoms, 324 k-points, bands at 286 k-points): 14 s on 16 vCPUs (AMD EPYC).", "r²SCAN single point with density of states (10 atoms, 144 k-points, 1,152-point k-mesh for the density of states): 13 s on 16 vCPUs (AMD EPYC).", "r²SCAN+SOC single point with density of states (10 atoms, 144 k-points, 1,152-point k-mesh for the density of states): 25 s on 16 vCPUs (AMD EPYC).", "Together these used 48 vCPU-minutes."]}}